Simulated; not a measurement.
{"formula": "Ca2MnIr3", "space_group": "R-3m", "property": "surface energy and work function", "of": {"face": "(0 0 0 1)", "terminations": ["Mn, with Ca at 0.54 Å beneath it as cut", "Ca, with 3 Ir at 1.54 Å beneath it as cut"]}, "method": {"name": "r²SCAN on a slab", "program": "dft", "known_error": "In our r²SCAN tests on four faces of Fe and Ni, work functions were 0.25 to 1.0 eV too low, and Fe's mean surface energy matched measurement; other magnets' are untested."}, "notes": ["The slab was started in the crystal's magnetic order, and no other was tried at the face.", "The surface stress is rough: in our test on one face of a metal, it went from 0.8 to 1.9 N/m with the mesh and the thickness.", "The moments are sizes, for each element's outermost atoms, however deep those lie. Each is within a sphere whose radius is about 0.4 of its atom's shortest bond, so a change in that bond at the face changes the value by that alone.", "The slab's two sides differ, so its energy and stress are their means, and any pair of numbers is in the order of the terminations.", "The slab is bare and stoichiometric. A learned potential (PET-OMat) chose its cut and starting positions, from which r²SCAN relaxed it, with its middle held. A reconstruction may have been missed, and no other thickness was tried.", "The values leave out spin–orbit coupling.", "The remaining notes are on the crystal's structure and ground state.", "r²SCAN can give a metal moments that are too large, or that the real one lacks, and can choose the wrong order."], "caution": "The crystal's structure or ground state is in some doubt; see the notes after the results.", "values": {"mean_surface_energy_J_per_m2": 1.39, "work_function_eV": [3.29, 1.85], "mean_tensile_surface_stress_averaged_over_directions_N_per_m": 2.8, "outer_atoms_move_out_from_slab_middle_A": [{"Mn": -0.15}, {"Ca": -0.08}], "moment_within_spheres_of_topmost_atoms_μB": [{"Mn": 3.91}, {"Mn": 3.58}], "their_moment_within_spheres_in_the_crystal_μB": [{"Mn": 3.61}, {"Mn": 3.61}]}, "structure": {"cell": {"a": 5.446, "c": 12.493}, "sites": [["Ca", "6c", 0, 0, 0.3769], ["Mn", "3a", 0, 0, 0], ["Ir", "9d", 0.5, 0, 0.5]], "relaxed_in": "r²SCAN", "starting_structure": "a calculated one from the Alexandria database", "slab": {"atoms": 36, "thickness_A": 12.5, "surface_cell": {"a": 5.46, "b": 9.41, "gamma": 90.0}}}, "ground_state": {"method": "r²SCAN", "program": "dft", "energy_above_hull_meV_per_atom": 0, "magnetic_order": "antiferromagnetic"}, "notes_on_the_results": {"notes": ["The cut breaks 23.4 Ca–Ir (3.06 Å), 11.7 Ca–Ca (3.32 to 3.33 Å), 11.7 Ca–Mn (3.18 to 3.19 Å) and 11.7 Mn–Ir (2.61 Å) bonds per nm², for the two new faces together.", "Another cut of this face gives 1.34 J/m².", "The remaining notes are on the crystal's structure and ground state.", "In its magnetic order, a distortion strains the crystal by up to 0.3%, which is averaged out in the structure that is given."]}, "run_times": {"this_property": ["The learned potential PET-OMat, first guess at the structure, which DFT may not use (12 atoms): 11 s on 4 vCPUs (AMD EPYC).", "The learned potential PET-OMat, screening and relaxations of candidate slabs, 3 runs (at most 96 atoms): from 58 s (1 face) to 3.5 min (12 faces) on 16 vCPUs (AMD EPYC), summing to 5.5 min.", "r²SCAN relaxation in a fixed cell, 6 runs (spin-polarised, cell with vacuum): from 91 s (24 atoms, 49 k-points, 5 steps) to 11 min (72 atoms, 20 k-points, 8 steps) on 16 vCPUs (AMD EPYC), summing to 33 min.", "r²SCAN single point, 11 runs (spin-polarised): from 49 s (12 atoms, 990 k-points) to 7.3 min (72 atoms, 35 k-points, cell with vacuum) on 16 vCPUs (AMD EPYC), summing to 26 min.", "Together these used 17 vCPU-hours.", "These runs were for 6 cuts of its faces together."]}}